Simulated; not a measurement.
{"step": "Ru(C2H5)Cp(CO)2* → Ru(CH3CH)Cp(CO)2* + H*", "covered_by": "O*, 8 in the cell, or 5.0 a nm²", "abbreviations": {"Cp": "cyclopentadienyl, C5H5"}, "face": "Ru(0001)", "about": "Part of a network of reactions for the thermal atomic layer deposition of Ru on itself. The slab was cut from the crystal at rev-vdW-DF2's lattice (a = 2.711, c = 4.276 Å), and is 6.4 Å thick, with its lowest 50% of atoms held. In rev-vdW-DF2's tests of this slab with Cl, CO and an adatom, a finer k-mesh than the energies' moved an energy of adsorption by up to 0.01 eV (0.5%), a wider cell (where the site was the same) by 0.01 eV (0.6%), and more held layers by 0.07 eV (3.3%), where the percentages are of those energies' mean size.", "method": "Plane-wave PAW DFT in our DFT code. rev-vdW-DF2 made the structures and vibrations, from starts that learned potentials proposed, and r²SCAN+rVV10, optB88-vdW and RPBE are single points on those structures. optB88-vdW is close kin to rev-vdW-DF2, so their agreement shows little. RPBE has no dispersion, so it binds large fragments too weakly, to the slab and to each other. A star marks what is adsorbed. Energies are electronic, with no zero-point energy unless they say so. PET-MAD ran with D3 dispersion. The slab is Ru100, with its lowest 50 atoms held, in a cell of 1.59 nm² by 25 Å, with a dipole correction. Its k-mesh is 2×2 shifted for structures and 3×3 shifted for energies, which are extrapolated from a Gaussian smearing of 0.2 eV. Each energy had a search for lower electronic states. rev-vdW-DF2's also tested for a magnet, and the other methods have spin only where it found one. In a bond or a structure the slab's atoms are marked (s) and the layer's (l), and z is from the slab's highest atom under the layer alone. Atoms count as bonded within 1.22 times the sum of their covalent radii plus 0.1 Å, and hollows of different stacking aren't told apart. Wavenumbers are with the slab held still, so by the reduced mass the stretch of a bond to one of its atoms is too low, by up to about half where that atom is much the lighter. The layer is held still too, so the stretch of a heavy atom's bond to one of its light atoms can be several times too low. The layer's copies are spectators, and whatever the equation names is added to them. Every structure has that same count, which stay whole on the slab but are arranged anew, and its energy is taken against the layer alone, as its own search arranged it, which needn't be the lowest way. What is added can squeeze the spectators into the rest of a small cell, which can cost more than on a wide face at this coverage. Only a metal atom that is added, bare or in a complex, may bond to spectators, and not if one of its ligands is their like. Any other bond to one counts as another species, and so as another step. Whether such a layer would form, or last at a process's temperature, isn't tested here. Each reactant and product is at its lowest found, in a cell of its own with the whole layer. But Ru(C2H5)Cp(CO)2* was sought by landing the free molecule, so a lower form may lie behind a barrier. A path may pass through such a form, and the values still count from the given one.", "the_layer_alone_in_rev-vdW-DF2": {"copies_by_their_bonds": {"O to 3 Ru": 8}}, "search": "The learned potential PET-MAD began 18 scans and 40 guesses with the bonds half made, tried tops in 64 further arrangements of the spectators, and refined the lowest. DFT tried 3 of its lowest paths, and a lower one may exist. Moves between sites, of the spectators too, are taken to be faster than the step.", "known_errors": ["Against 15 barriers of small molecules on Ru, Rh, Ir and NiAl, derived from measurements (three are those of functionals that match molecular beams, one of them RPBE), the mean absolute error was 0.41 eV (46% of the mean size) in rev-vdW-DF2, 0.50 (55%) in r²SCAN+rVV10, 0.35 (39%) in optB88-vdW and 0.16 (18%) in RPBE. On average rev-vdW-DF2 put the 7 from the gas 0.56 eV (77%) too low, the 5 splittings on the surface 0.29 eV (31%) too low and the 3 recombinations 0.28 eV (22%) too high. In rev-vdW-DF2, 29 differences between them of over 0.2 eV (0.87 on average) were 58% off, and 86% had the right sign. So rev-vdW-DF2 missed our pass mark (0.2 eV and 25%, with differences under 50% off and 85% right in sign). RPBE met it. Trends between faces are barely tested. No measured case had a halogen, a precursor or a large ligand, or was on Mo or a silicide.", "In all 26 whole reactions that were checked against tabulated enthalpies (of metal halides, carbonyls and RuO₄), all four methods put the way from the gaseous precursor to the film too far uphill, by a mean 1.6 to 1.9 eV a molecule (47% to 57% of the mean size). Their spread doesn't show this error, and how it's shared among the steps is unknown.", "That check is of clean faces. Among spectators only two values were checked, water's binding among O on Ru and CO's barrier to burning among O on Rh (with 0.44 of a layer, against the measured 0.5), and the mean absolute error was 0.18 eV (20% of the mean size) in rev-vdW-DF2, 0.33 (37%) in r²SCAN+rVV10, 0.18 (21%) in optB88-vdW and 0.27 (30%) in RPBE. These are too few for a pass.", "A lower arrangement may exist. A fragment that is no step's reactant has seldom had such a start.", "Of 161 random states and tops on covered faces, a search twice as long from another seed found one lower by over 0.1 eV for 29 (18%), by 1.12 eV at most, and only a higher one for 25. It found one for 1 of the 2 that had none.", "In 14 random cases with no spin in the narrower cells, VASP's r²SCAN+rVV10 gave the saddles' heights over their two ends within 0.008 eV of this program's on average (1.0% of their mean size), and 0.04 eV at worst."], "outcome": "The top is a saddle that was converged on DFT's forces, with a negative curvature along its mode. DFT relaxations from its two sides gave the structures before and after it. Those could stop at 0.05 eV/Å, so either may be a shelf and no true minimum.", "top_above_the_reactants_eV": {"covered": {"rev-vdW-DF2": 0.5, "r²SCAN+rVV10": 0.5, "optB88-vdW": 0.64, "RPBE": 0.67, "range": "0.17 eV, 29% of their mean size (0.14 eV without RPBE)"}, "clean": {"rev-vdW-DF2": 0.29, "r²SCAN+rVV10": 0.25, "optB88-vdW": 0.35, "RPBE": 0.46}}, "top_above_the_free_molecule_eV": {"covered": {"rev-vdW-DF2": -1.75, "r²SCAN+rVV10": -2.17, "optB88-vdW": -1.52, "RPBE": 0.99, "range": "3.16 eV, 197% of their mean size (0.65 eV without RPBE)", "signs": "differ, but only by RPBE's"}, "clean": {"rev-vdW-DF2": -2.53, "r²SCAN+rVV10": -3.06, "optB88-vdW": -2.29, "RPBE": 0.12}}, "rise_of_the_top_from_the_clean_face_eV": {"rev-vdW-DF2": 0.77, "r²SCAN+rVV10": 0.89, "optB88-vdW": 0.77, "RPBE": 0.87, "range": "0.12 eV, 15% of their mean size (0.12 eV without RPBE)", "signs": "agree"}, "entrance": "PET-MAD pressed the molecule through the layer onto the slab and lifted it off in several ways, and DFT relaxed only the highest point of the lowest one or two, with the height of its centre held and springs that keep its bonds from stretching far, which can raise it. A point whose layer then moved by over 0.8 Å is passed over, so the easiest way in may be lower. It lay 3.8 Å from the slab, and at -0.27 eV against the free molecule in rev-vdW-DF2. So no clear barrier over the gas was seen, but the potential may hide one further in.", "rates": {"about": "By transition-state theory, at kT/h over the highest in free energy of the top and the two sides, with no tunnelling, diffusion or count of equivalent paths. Where two fragments meet, a constant is per site, and is to be multiplied by both coverages. The adsorbate's atoms vibrate harmonically on a rigid slab, with imaginary modes and those under 50 cm⁻¹ raised to that, which understates the entropy of what is loosely bound. They leave out the layer's own vibrations and the entropy of its arrangements. The products apart have no energy here, so no rise to them is counted.", "°C": [200, 300, 400], "forward": {"rev-vdW-DF2_zero_point_change_to_the_top_eV": -0.16, "rev-vdW-DF2_prefactor_over_the_top_at_300_°C_per_s": "2.1e+12", "log10_rate_constant_per_s": {"rev-vdW-DF2": [8.7, 9.4, 9.8], "r²SCAN+rVV10": [8.7, 9.4, 9.8], "optB88-vdW": [7.3, 8.2, 8.8], "RPBE": [6.9, 7.9, 8.6], "range": [1.8, 1.5, 1.2], "range_without_RPBE": [1.4, 1.2, 1.0]}}, "from_the_gas": {"about": "Of an ideal gas that is trapped at every collision, and then either leaves or takes this step, on 15 sites a nm². It assumes a free way to where the path begins, which may be a ready hole in the layer, so the real chance may be orders of magnitude lower.", "collisions_per_site_and_s_at_10_Pa": [5100.0, 4600.0, 4300.0], "log10_chance_per_collision_if_the_way_in_is_free": {"rev-vdW-DF2": [0.0, 0.0, 0.0], "r²SCAN+rVV10": [0.0, 0.0, 0.0], "optB88-vdW": [0.0, 0.0, 0.0], "RPBE": [-16.1, -14.5, -13.3], "range": [16.1, 14.5, 13.3], "range_without_RPBE": [0.0, 0.0, 0.0]}}}, "in_rev-vdW-DF2": {"apart": {"Ru(C2H5)Cp(CO)2*": "Ru to 3 Ru; C to 3 Ru; O to 1 Ru; C to 1 Ru"}, "along_the_path": {"before": {"eV_against_the_top_on_the_structures_mesh": -0.24, "parting_C2–H3_Å": 1.1, "bonded": "Ru to 3 Ru; C to 3 Ru; O to 1 Ru (×2); C to 1 Ru"}, "top": {"eV_against_the_top_on_the_structures_mesh": 0.0, "parting_C2–H3_Å": 1.48, "bonded": "Ru to 3 Ru; C to 1 Ru (×2); H to 1 Ru; C to 3 Ru; O to 1 Ru"}, "after": {"eV_against_the_top_on_the_structures_mesh": -0.3, "parting_C2–H3_Å": 2.2, "bonded": "Ru to 3 Ru; C to 1 Ru (×2); H to 3 Ru; C to 3 Ru; O to 1 Ru"}}, "at_the_top": {"bonds_to_the_slab_Å": {"Ru1–Ru(s)": [2.71, 2.77, 2.88], "C2–Ru(s)": [2.21], "H3–Ru(s)": [1.72], "C19–Ru(s)": [2.04, 2.16, 2.17], "O20–Ru(s)": [2.19], "C21–Ru(s)": [1.95]}, "own_bonds_Å": {"Ru1–C2": 2.16, "C2–C5": 1.51, "Ru1–C9": 2.22, "Ru1–C11": 2.27, "C9–C11": 1.43, "Ru1–C13": 2.29, "C11–C13": 1.42, "Ru1–C15": 2.28, "C13–C15": 1.43, "Ru1–C17": 2.23, "C9–C17": 1.44, "C15–C17": 1.42, "Ru1–C19": 2.13, "C19–O20": 1.26, "Ru1–C21": 2.07, "C21–O22": 1.22}, "bader_charge_e": -0.69, "bader_charges_e": {"Ru1": 0.68, "C2": -0.26, "C5": 0.02, "C9": -0.1, "C11": -0.07, "C13": -0.08, "C15": -0.09, "C17": -0.09, "C19": 0.32, "O20": -1.05, "C21": 0.59, "O22": -1.1}, "work_function_eV": {"the_layer_alone": 5.69, "with_it": 4.61}, "wavenumbers_cm-1": "732i 53 59 76 87 118 139 144 158 175 194 230 251 287 300 315 329 342 351 357 373 398 413 484 508 511 559 571 579 807 815 820 836 859 918 921 947 979 988 1003 1034 1045 1050 1080 1106 1246 1257 1335 1345 1353 1355 1399 1402 1414 1415 1557 1627 2898 2951 2960 2970 3132 3139 3145 3151 3158", "to_the_nearest_spectators_Å": ["H18–O(l) 2.48", "H3–O(l) 2.90", "H16–O(l) 3.42"], "structure_Å": "Ru1 0.00 0.00 2.31; C2 0.28 -2.14 2.39; H3 -0.04 -3.15 1.35; H4 -0.59 -2.51 2.95; C5 1.56 -2.68 2.99; H6 1.64 -2.37 4.04; H7 2.47 -2.34 2.48; H8 1.57 -3.79 2.98; C9 0.79 0.49 4.32; H10 1.77 0.14 4.65; C11 -0.46 -0.17 4.52; H12 -0.62 -1.13 5.01; C13 -1.48 0.64 3.94; H14 -2.53 0.39 3.88; C15 -0.86 1.81 3.39; H16 -1.38 2.62 2.88; C17 0.54 1.72 3.63; H18 1.28 2.45 3.31; C19 -1.71 -0.87 1.39; O20 -2.63 -1.46 2.03; C21 1.96 0.19 1.67; O22 3.07 0.26 2.17; Ru(s) 1.16 0.53 -0.08; Ru(s) -0.14 -1.83 0.24; Ru(s) -1.58 0.61 -0.02; Ru(s) -2.93 -1.83 -0.11; O(l) 1.07 3.70 1.17; O(l) -1.45 -5.68 1.22; O(l) -4.17 3.63 1.19"}}, "notes": ["In RPBE the reactant lies above the free molecule at this structure, so barriers and rates from that state mean little there."], "run_times": ["a search for a fragment's layers with the learned potential PET-MAD (137 atoms): 3,325 s on 16 vCPUs (AMD EPYC).", "anneals by molecular dynamics, and relaxations with a learned potential, and not DFT (108 atoms): 91 s on one shared H100.", "relaxations with a learned potential, and not DFT (108 atoms): 1 s on one shared H100.", "rev-vdW-DF2 relaxation of a slab in our DFT code, 4 runs (108 atoms): 76 to 169 s each on 16 vCPUs (AMD EPYC).", "rev-vdW-DF2 single point on a slab in our DFT code, with a search for lower electronic states, 4 runs (108 to 130 atoms): 48 to 1,255 s each on 16 vCPUs (AMD EPYC).", "a search for a fragment's poses with the learned potential PET-MAD (122 atoms): 853 s on 16 vCPUs (AMD EPYC).", "a search for a step's saddles with the learned potential PET-MAD, 2 runs (122 to 130 atoms): 902 to 2,259 s each on 16 vCPUs (AMD EPYC).", "a search for a fragment's poses among spectators with the learned potential PET-MAD (130 atoms): 1,267 s on 16 vCPUs (AMD EPYC).", "rev-vdW-DF2 search for a saddle and its ends in our DFT code, with the learned potential PET-MAD choosing the steps (130 atoms): 2,588 s on 16 vCPUs (AMD EPYC).", "r²SCAN+rVV10 single point on a slab in our DFT code, with a search for lower electronic states, 2 runs (108 to 130 atoms): 403 to 606 s each on 16 vCPUs (AMD EPYC).", "optB88-vdW single point on a slab in our DFT code, with a search for lower electronic states, 2 runs (108 to 130 atoms): 111 to 365 s each on 16 vCPUs (AMD EPYC, Intel Xeon).", "RPBE single point on a slab in our DFT code, with a search for lower electronic states, 2 runs (108 to 130 atoms): 74 to 392 s each on 16 vCPUs (AMD EPYC, Intel Xeon).", "rev-vdW-DF2 force constants of an adsorbate by finite differences in our DFT code, 4 runs (130 atoms): 1,376 to 5,624 s each on 16 vCPUs (AMD EPYC, Intel Xeon)."]}